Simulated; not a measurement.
{"formula": "BaFeF4", "space_group": "Cmc2_1", "property": "the electronic and static permittivities, Born charges and optical vibrations at Γ", "method": {"name": "the dielectric response, starting from the crystal as relaxed in r²SCAN+D4", "program": "our DFT code", "run_in": "r²SCAN+D4, with HSE06's ε∞", "as_run": ["Our DFT code calculated the vibrations at Γ and the Born charges in r²SCAN+D4, from the forces and the Berry phases with atoms moved, for the relaxed crystal, in its magnetic order and averaged over that order's domains. Perturbation theory here doesn't take that functional with spin, so the electronic permittivity is HSE06's, on the same structure. In our tests HSE06's electronic permittivity was 5% below the measured one in MnO, and 7 to 25% below PBEsol+U's in four oxides."], "by_quantity": ["birefringence: HSE06, on the structure from r²SCAN+D4, of the electrons alone, at long wavelengths; in size", "electronic permittivity: HSE06, on the structure from r²SCAN+D4", "refractive index: HSE06, on the structure from r²SCAN+D4, of the electrons alone, at long wavelengths"], "in_general": "Perturbation theory gives the electronic permittivity and, except in most magnets, the Born charges. Where it can't take the ground state's functional, another stands in. Harmonic vibrations give the ions' part. Against measurements, r²SCAN's electronic permittivity was typically 5% off (HSE06's 2%), at worst 31% high or 66% low, and the top frequency 3%. Across 120 crystals, r²SCAN's static permittivity was typically 4% off below 20, and 21% above. Our DFT code gives the electrons' response and force constants. A repeat uses VASP. Our own scripts take slopes where runs give only forces or Berry phases, impose symmetry and sum rules, find the modes, and apply Gonze and Lee's formulas."}, "notes": ["Our DFT code calculated the vibrations at Γ and the Born charges in r²SCAN+D4, from the forces and the Berry phases with atoms moved, for the relaxed crystal, in its magnetic order and averaged over that order's domains. Perturbation theory here doesn't take that functional with spin, so the electronic permittivity is HSE06's, on the same structure. In our tests HSE06's electronic permittivity was 5% below the measured one in MnO, and 7 to 25% below PBEsol+U's in four oxides."], "values": {"electronic_permittivity": "2.38 (in HSE06, on the structure from r²SCAN+D4)", "static_permittivity": 10.3, "refractive_index": "1.543 (in HSE06, on the structure from r²SCAN+D4)", "birefringence": "0.037 (in HSE06, on the structure from r²SCAN+D4)", "lowest_optical_vibration_at_Γ_in_cm⁻¹": "62 (in r²SCAN+D4)", "highest_vibration_at_Γ_without_the_longitudinal_shift_in_cm⁻¹": "492 (in r²SCAN+D4)", "highest_vibration_at_Γ_with_the_longitudinal_shift_in_cm⁻¹": 532}, "structure": {"cell": {"a": 4.299, "b": 14.785, "c": 5.663}, "sites": [["Ba", "4a", 0, 0.1491, 0], ["Fe", "4a", 0, 0.4115, 0.0315], ["F", "4a", 0, 0.0825, 0.5322], ["F", "4a", 0, 0.3023, 0.2376], ["F", "4a", 0, 0.323, 0.7603], ["F", "4a", 0, 0.4687, 0.3851]], "relaxed_in": "r²SCAN+D4", "starting_structure": "a measured one from the Crystallography Open Database"}, "notes_on_the_results": {"notes": ["Electronic permittivity ε∞, with the ions held: 2.43 along a, 2.32 along b and 2.39 along c, with a mean of 2.38. Well below the gap and above the vibrations, the mean gives a refractive index of 1.543, and the birefringence is 0.037.", "Born charges in e, as means over directions: Ba +2.70 (principal values +2.39, +2.81 and +2.90), Fe +2.24, F1 −1.22 (principal values −1.81, −1.02 and −0.82), F2 −1.27 (principal values −1.45, −1.24 and −1.12), F3 −1.27 (principal values −1.51, −1.20 and −1.09), F4 −1.19 (principal values −1.67, −0.98 and −0.90). For a shift and a field along c they are +2.71, +2.20, −0.99, −1.25, −1.45 and −1.22.", "Static permittivity, with the ions free and the cell held: 8.13 along a, 12.7 along b and 10.2 along c, with a mean of 10.3. Of the 7.95 that the ions add to the mean, 1.77 comes from the vibration at 62 cm⁻¹ (kinetic energy 65% Ba, 24% F and 10% Fe), 1.27 from that at 210 cm⁻¹ (71% F and 25% Fe) and 0.90 from that at 88 cm⁻¹ (51% F, 29% Ba and 20% Fe). The polar vibrations' mean frequency, weighted by what each adds and taken over inverse squares, is 98 cm⁻¹.", "Optical vibrations at Γ, without the longitudinal shift, run from 62 to 492 cm⁻¹, and number 33. The lowest one's kinetic energy is 65% Ba, 24% F and 10% Fe, and the highest one's 90% F. With the field that a long polar wave brings, the highest frequency in any direction is 532 cm⁻¹, and that vibration's kinetic energy is 72% F and 27% Fe.", "For comparison, the crystal was relaxed again and calculated wholly in PBEsol, with a U of 3.5 eV on Fe, without dispersion forces. Its volume there is 0.4% larger. That gives a mean electronic permittivity of 2.61 and a static one of 11.7, with the lowest vibration at 57 cm⁻¹."]}, "run_times": {"this_calculation": ["Our DFT code, r²SCAN+D4 finite-difference Γ-point phonons with their ground state (24 atoms, 72 k-points, spin-polarised): 53 min on 16 vCPUs (AMD EPYC).", "Our DFT code, r²SCAN+D4 single point with Berry-phase polarisation, 37 runs (24 atoms, 175 k-points, spin-polarised): 3.6 to 12 min each on 16 vCPUs, summing to 3.6 h.", "Our DFT code, HSE06 single point (24 atoms, 24 k-points, spin-polarised): 4.3 min on 16 vCPUs (Intel Xeon).", "Our DFT code, HSE06 DFPT permittivity and Born charges with their ground state (24 atoms, 24 k-points, spin-polarised): 26 min on 32 vCPUs (AMD EPYC).", "Our DFT code, PBEsol+U single point, 4 runs (24 atoms, spin-polarised): from 10 s (18 k-points, light settings) to 18 s (24 k-points) on 4 vCPUs (AMD EPYC), summing to 52 s.", "Our DFT code, PBEsol+U single point (24 atoms, 120 k-points, spin-polarised): 44 s on 16 vCPUs (Intel Xeon).", "Our DFT code, PBEsol+U search for the lowest filling of the orbitals, 2 runs (24 atoms, 8 k-points, spin-polarised, light settings): 10 to 24 s each on 4 vCPUs (AMD EPYC).", "Our DFT code, PBEsol+U relaxation (24 atoms, 24 k-points, spin-polarised, 7 steps): 23 s on 16 vCPUs (AMD EPYC).", "Our DFT code, PBEsol+U single point with band energies, 2 runs (24 atoms, 120 k-points, spin-polarised): 45 s (bands at 85 k-points) and 51 s (bands at 19 k-points) on 16 vCPUs.", "Our DFT code, PBEsol+U DFPT Γ-point phonons, permittivity and Born charges with their ground state (24 atoms, 24 k-points, spin-polarised): 39 min on 16 vCPUs (AMD EPYC).", "Together these used 99 vCPU-hours."]}}